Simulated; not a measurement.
{"formula": "Ba2SrGe2", "space_group": "P4/mbm", "property": "orbital make-up of the electronic states", "method": {"name": "r²SCAN, with Löwdin's projections of the states", "program": "our DFT code", "known_error": "In our tests on 61 crystals, our DFT code and VASP agreed within 0.05 eV on a centre and 1 point on a share nine times in ten, but another choice of orbitals often changes a share by 10 to 60% of itself, and typically moves a centre by 0.1 eV, or by 0.3 for an early metal's d and 0.7 for a metal's p."}, "notes": ["Our DFT code projects the states on free atoms' orbitals, made orthogonal by Löwdin's method, and our own script averages over energy, so counts and shares are approximate.", "A shell's centre is the mean energy of the middle 80% of its filled states, over all its element's atoms, and its marks are the means around their 10% and 90% points. Its count includes its share of the bonds, so a formally empty shell has one too.", "Energies are from the Fermi level, and states are counted down to −17 eV. A shell may have gaps between its marks, so its centre is a mean and needn't be a level. Weight in a distant band can pull a mark far out, and the centre too.", "Densities of states are of both spins, and are converged to about 5%, except beside narrow peaks and in dips. Those at the Fermi level are averaged over about 0.1 eV, so beside a steep edge they take in its tail.", "The rest of the states lies in shells that aren't named, such as most elements' outer s, or in no orbital, as between the atoms. Most metals' empty p shells aren't projected on, so their neighbours' counts and shares take in part of that weight.", "The empty d shells of Ba and Sr are projected on for the shares, and not for the counts.", "The d shells of Ba and Sr are wide enough to take in part of the neighbours' states, so their weight at the Fermi level can be too high.", "These states are calculated without spin–orbit coupling, which would split Ba 5p."], "caution": "The crystal's structure or ground state is in some doubt; see the notes after the results.", "structure": {"cell": {"a": 8.357, "c": 5.104}, "sites": [["Ba", "4g", 0.1693, 0.6693, 0], ["Sr", "2b", 0, 0, 0.5], ["Ge", "4h", 0.3925, 0.8925, 0.5]], "relaxed_in": "r²SCAN", "starting_structure": "a calculated one from the Alexandria database"}, "values": {"filled_shells": {"Ba 5p": {"electrons_per_atom": 6.0, "centre_eV": -13.71, "lower_mark_eV": -13.9, "upper_mark_eV": -13.5}, "Ge 4s": {"electrons_per_atom": 1.7, "centre_eV": -7.45, "lower_mark_eV": -8.7, "upper_mark_eV": -5.5}, "Ge 4p": {"electrons_per_atom": 3.8, "centre_eV": -1.23, "lower_mark_eV": -3.9, "upper_mark_eV": -0.2}}, "states_at_the_fermi_level_per_eV_per_atom": 0.95, "mean_states_per_eV_per_atom_in_ranges_from_the_fermi_level": {"−1.5 to 0 eV": 0.88, "−0.3 to 0 eV": 0.98, "0 to 0.3 eV": 0.64, "0 to 1.5 eV": 0.45}, "shares_at_the_fermi_level_percent": {"Ge 4p": 51, "Ba 5d": 29, "Sr 4d": 14, "the rest": 6}, "states_at_the_fermi_level_per_eV_per_atom_of_its_element": {"Ba 5d": 0.69, "Sr 4d": 0.65, "Ge 4s": 0.009, "Ge 4p": 1.2}}, "ground_state": {"method": "r²SCAN", "program": "our DFT code", "energy_above_hull_meV_per_atom": 85, "magnetic_order": "antiferromagnetic"}, "notes_on_the_results": {"notes": ["Within 1.5 eV of the Fermi level the density of states, per eV and atom and averaged over about 0.1 eV, is highest (1.25) at −1.10 eV. It stays above half of that from −1.83 to −0.63 eV, which reaches beyond those 1.5 eV. Within 1.5 eV of the Fermi level it is lowest (0.11) at +0.40 eV.", "The remaining notes are on the crystal's structure and ground state.", "Only some starts reach its moments, and DFT often gives such a metal moments that the real one lacks, so this one's may not be real."]}, "run_times": {"this_property": ["Our DFT code, r²SCAN single point with density of states, 2 runs (20 atoms, 100 k-points, 448-point k-mesh for the density of states, spin-polarised): 4.4 to 4.6 min each on 16 vCPUs (Intel Xeon).", "Of these, the runs added for the analysis of the shells (methods run: r²SCAN) used 70 vCPU-minutes.", "Of these, the runs added for the analysis of the Fermi level (methods run: r²SCAN) used 74 vCPU-minutes.", "A calculation may also rest on runs that weren't added for it."]}}